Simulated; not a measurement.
{"formula": "Ga2O3", "space_group": "C2/m", "property": "band gap's change with temperature", "method": {"name": "the non-adiabatic theory of Allen, Heine and Cardona, with r²SCAN's electrons and harmonic phonons from displaced atoms in a supercell, and a learned potential's thermal expansion", "program": "VASP 6.6.1, with our DFT code for the Born charges, the electronic permittivity and the expansion's effect on the gap; UPET 0.3.1 for the learned potentials; phonopy 4.13.0 to test the phonons; and our own scripts for the force constants, the longest polar waves, Fröhlich's estimate and the expansion", "known_error": "In our tests on tetrahedral group IV, III–V and II–VI semiconductors, 12 slopes near 300 K were typically 12% off measurement, mostly too gentle, and 15 zero-point shifts 40% off (most against the values in Miglio et al., arXiv:2011.12765), mostly too large in size, but other crystals may err far more: in LiH the method missed nearly all of the gap's measured fall from 0 to 300 K."}, "notes": ["Each shift, and each change of the cell, is from the static crystal, whose atoms are at rest. A band edge's shift is positive upward in energy. The edges' wave vectors are the ground state's, and a real or warm crystal may order its valleys otherwise. Excitons, spin–orbit coupling and the phonons' anharmonicity are left out.", "The thermal expansion is by the quasi-harmonic approximation to first order, in the learned potential PET-OMAD, on a structure that the potential relaxed and DFT didn't. Its strains are put on the cell that is given, and DFT gives their effect on the gap.", "Such potentials' expansions are typically 10 to 20% off measurement, and sometimes far more, and they often err on which axis expands more.", "The phonons were calculated in one supercell, of 120 atoms and with one wave vector for its electrons, and interpolated to a mesh of 24×24×16, with a correction for longer polar waves.", "A broadening of the levels by 20 meV leaves the polar phonons' part of the slope unsure by about 20%, and usually too steep.", "Fröhlich's binding, αħω, is what the field of the polar phonons alone would give a carrier at its band edge, and is only for comparison. Its mass is the square of the mean of √m over directions and over the edge's bands, a polar phonon's energy from the edge.", "A band edge's k is in the reciprocal vectors of the cell that is given.", "The gap at 300 K is the ground state's gap plus the shift, so it has that gap's error.", "The remaining notes are on the crystal's structure and ground state.", "The gap in r²SCAN is typically 20 to 30% too narrow, by our tests."], "caution": "Some of these results are doubtful; see the notes after them.", "structure": {"cell": {"a": 12.257, "b": 3.039, "c": 5.808, "beta": 103.8}, "sites": [["Ga", "4i", 0.0905, 0, 0.2948], ["Ga", "4i", 0.3413, 0, 0.1855], ["O", "4i", 0.1642, 0, 0.6091], ["O", "4i", 0.1733, 0, 0.0635], ["O", "4i", 0.4963, 0, 0.7562]], "relaxed_in": "r²SCAN", "starting_structure": "a measured one from the Crystallography Open Database"}, "values": {"slope_at_300_K_meV_per_K": -0.84, "zero_point_shift_meV": -554, "shift_at_300_K_meV": -684, "change_from_0_to_300_K_meV": -130, "band_gap_at_300_K_in_r²SCAN_eV": 2.34, "by_vibrations_at_a_fixed_lattice": {"slope_at_300_K_meV_per_K": -0.64, "zero_point_shift_meV": -480, "shift_at_300_K_meV": -579}, "by_thermal_expansion": {"slope_at_300_K_meV_per_K": -0.2, "zero_point_shift_meV": -74, "shift_at_300_K_meV": -105}, "valence_edge_at_a_fixed_lattice": {"at": "a point near k = (1, 0.1, −0.5)", "slope_at_300_K_meV_per_K": 0.42, "zero_point_shift_meV": 336, "shift_at_300_K_meV": 401}, "conduction_edge_at_a_fixed_lattice": {"at": "Γ", "slope_at_300_K_meV_per_K": -0.22, "zero_point_shift_meV": -143, "shift_at_300_K_meV": -178}, "frohlich_coupling": {"hole": 4.7, "electron": 1.2}, "frohlich_binding_meV": {"hole": 340, "electron": 88}, "frohlich_mass_m_e": {"hole": 3.9, "electron": 0.26}, "mean_electronic_permittivity": 3.8, "mean_static_permittivity": 10.6, "mean_polar_phonon_meV": 73, "mean_phonon_meV": 50, "rms_displacement_along_one_axis_pm": {"O": {"0 K": 5.2, "300 K": 7.2}, "Ga": {"0 K": 3.6, "300 K": 6.3}}, "volume_change_in_a_learned_potential_percent": {"0 K": 0.9, "300 K": 1.29}, "axes_change_at_300_K_in_a_learned_potential_percent": {"a": 0.47, "b": 0.42, "c": 0.39}}, "measured": ["The measured band gap is 4.85 eV, at an unstated temperature, taken here to be of the form with space group C2/m (quoted by Barbosa et al., arXiv:1908.09569, 2019).", "Another published value of the band gap is 4.55 eV, at room temperature, by reflection electron energy loss spectroscopy, on a homoepitaxial film, taken here to be of the form with space group C2/m (Wakabayashi et al., Applied Physics Letters, 2018).", "A measured gap includes the effects of vibrations and of spin–orbit coupling, which usually narrow it, and an optical one is lower again by the exciton's binding. Where the gap is indirect, a value that isn't said to be direct or indirect may be the lowest direct gap.", "Measured: band gap 4.6 eV (β).", "Measured: band gap 4.7 eV (β).", "Measured: band gap 4.8 eV (β, 298 K).", "Measured: electronic permittivity 3.57 (β).", "Measured: electronic permittivity 3.7 (from n squared).", "Measured: static permittivity 10.2 (β, 297 K, at 5 to 500 kHz).", "Measured: static permittivity 9.8.", "Measured: static permittivity 10 (approximate)."], "ground_state": {"method": "r²SCAN", "program": "our DFT code", "energy_above_hull_meV_per_atom": 0, "band_gap_eV": 3.02, "magnetic_order": "none"}, "notes_on_the_results": {"notes": ["Relaxed again for the vibrations, in the same cell, the atoms move by up to 0.01 Å.", "A second learned potential, PET-MAD, gives its own expansion, likewise of a structure that it relaxed, which moves the gap by −63 meV at 0 K and −87 meV at 300 K, with a slope of −0.153 meV/K.", "Halving that mesh moves the shifts at 0 and 300 K by 16 and 14 meV, and the slope by 0.00 meV/K.", "Another valley lies close to the valence edge, and may shift differently.", "In VASP's runs for the vibrations, the gap between the wave vectors of the ground state's edges is 2.99 eV before any shift."]}, "run_times": {"this_property": ["Our DFT code, r²SCAN single point, 8 runs (10 atoms): from 4 s (96 k-points) to 28 s (405 k-points) on 4 vCPUs, summing to 90 s.", "Our DFT code, r²SCAN DFPT permittivity and Born charges with their ground state (10 atoms, 96 k-points, 10×10×10 k-mesh for the field's response in a reduced basis): 2.6 min on 16 vCPUs (AMD EPYC).", "The learned potential PET-OMAD, relaxation, and quasi-harmonic phonons in supercells (10-atom unit cell): 6.7 min on 4 vCPUs (AMD EPYC).", "Our DFT code, r²SCAN single point with band energies, 9 runs (10 atoms, 96 k-points): from 4 s (bands at 13 k-points) to 18 s (bands at 87 k-points) on 4 vCPUs, summing to 77 s.", "The learned potential PET-MAD, relaxation, and quasi-harmonic phonons in supercells (10-atom unit cell): 7.6 min on 4 vCPUs (AMD EPYC)."]}}